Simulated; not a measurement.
{"formula": "Cu5PS4Cl2", "space_group": "Amm2", "property": "spin–orbit splittings at the band edges", "method": {"name": "r²SCAN with spin–orbit coupling", "program": "dft", "known_error": "In our tests on 11 semiconductors with no atom heavier than tellurium, r²SCAN's split-off energies were typically 5% under the measured ones (in Carrier and Wei, arXiv:cond-mat/0403409), while its gaps are usually too narrow, and its spin splittings have had only one test against measurement (Sakano et al., arXiv:1205.3005)."}, "notes": ["The bands, and so the gap, were made self-consistent with spin–orbit coupling, with no atom moved.", "Coordinates of k are in the reciprocal axes of the conventional cell.", "The remaining notes are on the crystal's structure and ground state.", "r²SCAN binds monovalent Cu in halides too weakly against divalent Cu and the metal, by 0.3 to 0.5 eV for each Cu atom in our tests against measurement. So it makes the real CuCl, CuBr and CuI unstable, and halides with less Cu too stable.", "r²SCAN puts Cu's and Ag's filled d levels too high, so such a compound's gap is typically 0.6 to 1.1 eV too narrow, and can close."], "structure": {"cell": {"a": 6.869, "b": 10.42, "c": 5.725}, "sites": [["Cu", "2a", 0, 0, 0], ["Cu", "8f", 0.301, 0.1664, 0.5003], ["P", "2b", 0.5, 0, 0.9529], ["S", "4c", 0.2522, 0, 0.7459], ["S", "4e", 0.5, 0.1681, 0.1542], ["Cl", "4d", 0, 0.1648, 0.2915]], "relaxed_in": "r²SCAN", "starting_structure": "a calculated one from the Alexandria database"}, "values": {"r²SCAN_gap_without_the_coupling_eV": 1.6, "r²SCAN_gap_with_the_coupling_eV": 1.59, "valence_top_at": "near k = (0.01, 0.03, 0.49)", "conduction_bottom_at": "Γ", "valence_spin_splitting_meV": 1, "conduction_spin_splitting_meV": 0, "conduction_spin_splitting_coefficient_α_eV_Å": "under 0.05"}, "ground_state": {"method": "r²SCAN", "program": "dft", "energy_above_hull_meV_per_atom": 46, "magnetic_order": "none"}, "notes_on_the_results": {"notes": ["Without the coupling, neither edge is a threefold level that lies clear of the other bands, so no split-off energy is given.", "Spins at the valence edge: the band's two branches lie 1.2 meV apart. The edge is a valley away from the k-points at which time reversal makes them meet, so it has no linear coefficient. Of such points the band comes nearest to the edge at the zone-boundary point k = (0, 0.5, 0.5), 18 meV lower, near which its branches part by 2αk, with α of 0.10 eV Å along [1 0 0], 0.06 roughly along [0 0 1], and next to nothing at right angles to both.", "Spins at the conduction edge: the band's two branches lie within 1 meV of each other. Near Γ they have no splitting that is linear in k, or one with a coefficient under 0.05 eV Å. The fit gives about 0.019, which is too small to be resolved here."]}, "run_times": {"this_property": ["r²SCAN+SOC single point with band energies (12 atoms, 48 k-points, with a search for the band edges over many further k-points): 29 s on 16 vCPUs (Intel Xeon)."]}}